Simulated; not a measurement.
{"formula": "La2AuGe3", "space_group": "Imm2", "property": "optical response and colour of a metal", "method": {"name": "r²SCAN", "program": "dft", "known_error": "In our tests on 21 metals, its reflectance near 633 nm missed the measured one by 4 percentage points in the median, but by 19 to 28 in copper, TiN and AuAl₂, and in an earlier test by 38 in VN."}, "notes": ["The spectrum is that of independent particles, without local fields or spin–orbit coupling. The free electrons' damping isn't calculated, but taken as 0.1 eV. The transitions between bands are smeared by 0.1 eV, and their lifetimes, which would smooth peaks and dips, are left out.", "A reflectance is a flat surface's at normal incidence, and the colour is that of its mirror reflection in daylight. They and ε are means over polarisations. The film is free-standing and has that mean ε, and the sunlight is AM1.5G. The sphere is far smaller than the wavelength, and a value for a range is a mean over photon energy.", "r²SCAN misplaces the f levels of La, so the transitions from or to them are unreliable.", "The lowest plasmon is taken as the first energy at which ε₁ rises through zero with an ε₂ under 2, or under 5 if that zero is sharp. The strongest peak of energy loss can lie far higher. Over 8 eV ε₁ often grazes zero, so the plasmon can be many eV wide, and another zero could have counted. Its energy hasn't been tested against measurement."], "caution": "The crystal's structure or ground state is in some doubt; see the notes after the results.", "structure": {"cell": {"a": 4.401, "b": 4.414, "c": 14.771}, "sites": [["La", "2a", 0, 0, 0], ["La", "2b", 0, 0.5, 0.2557], ["Au", "2a", 0, 0, 0.5875], ["Ge", "2a", 0, 0, 0.418], ["Ge", "2b", 0, 0.5, 0.6695], ["Ge", "2b", 0, 0.5, 0.836]], "relaxed_in": "r²SCAN", "starting_structure": "a calculated one, made by putting other elements into a structure from the Materials Project or the Crystallography Open Database and relaxing it with the learned potential PET-OMat"}, "values": {"unscreened_plasma_energy_of_free_electrons_eV": 3.55, "least_unscreened_plasma_energy_over_polarisations_eV": 3.04, "polarisation_of_plasmon_and_onset": "along a", "lowest_plasmon_eV": 13.16, "interband_onset_eV": null, "reflectance_percent": {"450 nm": 46, "550 nm": 47, "633 nm": 49, "650 nm": 50}, "permittivity_at_633_nm": {"ε1": 1.9, "ε2": 17}, "interband_ε2": {"0.5 eV": 32, "0.75 eV": 29, "1 eV": 25, "1.25 eV": 24, "1.5 eV": 21, "2 eV": 17, "3 eV": 13, "5 eV": 8.3}, "colour_CIELAB": {"L*": 74, "a*": 1, "b*": 1, "C*": 2}, "sunlight_absorbed_by_an_opaque_piece_percent": 48, "daylight_through_a_10_nm_film_percent": 28, "width_of_hyperbolic_range_eV": 0.0, "absorption_of_a_small_sphere_in_water_um2_per_um3": {"400 to 700 nm": 15, "700 to 1350 nm": 6.0}, "mean_interband_ε2_from_800_to_2500_nm": 26}, "ground_state": {"method": "r²SCAN", "program": "dft", "energy_above_hull_meV_per_atom": 11, "magnetic_order": "none"}, "notes_on_the_results": {"notes": ["The free electrons' plasma energy is 3.55 eV (4.1 along a, 3.5 along b and 3.0 along c). The plasmon is given for light polarised along a, where the crystal conducts best. That polarisation's ε₁ first rises through zero at 1.31 eV, but with an ε₂ of 20 that is too damped to count as a plasmon. The lowest zero that is sharp, or has little loss, is the plasmon at 13.16 eV.", "For light polarised along a, the ε₂ of the transitions between bands is already over 1 at 0.3 eV, the lowest energy that is looked at, so no onset is given. A clear window, in which it stays under 1 just above the plasmon, is looked for only where the plasmon lies under 5 eV.", "At 633 nm, by axis, ε is −2.4 + 15i along a, 6.3 + 12i along b and 1.7 + 24i along c. Depending on the polarisation, it reflects 53% along a, 40% along b and 56% along c, a contrast of 16 points.", "The absorption of a small sphere of it in water has no strong, clear peak between 0.5 and 5 eV, but rises to 62 μm² per μm³ by 5 eV. The sphere's plasmon needs ε₁ near −3.5 and a small ε₂.", "From 2.95 eV to 3.85 eV, ε₁ is negative for one polarisation and positive for another, and that is the widest of several such stretches. But to count as hyperbolic it has to be larger in size than ε₂ in both, and no such range is 0.05 eV wide. Within that stretch it comes nearest at 3.64 eV, where ε is 0.78 + 11i along a, 3.2 + 11i along b and −1.9 + 12i along c.", "The remaining notes are on the crystal's structure and ground state.", "The crystal lies 11 meV per atom above another structure of this formula, one from Alexandria in space group C2/m."]}, "run_times": {"this_property": ["r²SCAN single point with independent-particle optics (6 atoms, 392 k-points, 65 empty bands): 44 min on 4 vCPUs (AMD EPYC)."]}}